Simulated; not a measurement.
{"formula": "Ba3Pt3Zn2", "space_group": "Cmcm", "property": "electric field gradients and quadrupole couplings", "method": {"name": "r²SCAN", "program": "dft", "known_error": "These runs use's own PAW data, which differ from the ground state's."}, "notes": ["The gradients are for atoms at rest. Vzz is the tensor's principal value of largest size. A coupling is the size of eQVzz/h, for the isotope's tabulated quadrupole moment Q (Stone, IAEA, INDC(NDS)-0833, 2021). A site's number counts its element's sites in the structure's order.", "Spin–orbit coupling is left out, which can move the gradients at and beside Pt. In our tests it moved some heavy elements' by next to nothing, and Bi's in Bi₂Se₃ by over half."], "caution": "Some of these results are doubtful; see the notes after them.", "structure": {"cell": {"a": 4.51, "b": 11.849, "c": 16.288}, "sites": [["Ba", "4c", 0, 0.0739, 0.25], ["Ba", "8f", 0, 0.3642, 0.0954], ["Pt", "4c", 0, 0.7639, 0.25], ["Pt", "8f", 0, 0.0884, 0.0543], ["Zn", "8f", 0, 0.3449, 0.6117]], "relaxed_in": "r²SCAN", "starting_structure": "a calculated one from the Alexandria database"}, "values": {"sites": {"Ba1": {"Vzz_1e21_V_per_m2": -6.68, "asymmetry": 0.3, "isotope": "137Ba", "quadrupole_coupling_size_MHz": 38.1, "highest_NQR_line_MHz": 19.3}, "Ba2": {"Vzz_1e21_V_per_m2": -8.13, "asymmetry": 0.75, "isotope": "137Ba", "quadrupole_coupling_size_MHz": 46.4, "highest_NQR_line_MHz": 25.3}, "Pt1": {"Vzz_1e21_V_per_m2": -18.5, "asymmetry": 0.93, "Vzz_axis": "along c"}, "Pt2": {"Vzz_1e21_V_per_m2": 23.2, "asymmetry": 0.17, "Vzz_axis": "at 85° to its shortest bond (to Zn)"}, "Zn": {"Vzz_1e21_V_per_m2": 9.3, "asymmetry": 0.21, "isotope": "67Zn", "quadrupole_coupling_size_MHz": 27.4, "highest_NQR_line_MHz": 8.16}}}, "ground_state": {"method": "r²SCAN", "program": "dft", "energy_above_hull_meV_per_atom": 54, "magnetic_order": "none"}, "notes_on_the_results": {"notes": ["By Löwdin's projections in the DFT code, Pt1's d orbitals hold 9.30 electrons, and dxy + dx²−y² − (dxz + dyz)/2 − dz² is +0.02, with z along the axis of Vzz; Pt2's d orbitals hold 9.26 electrons, and dxy + dx²−y² − (dxz + dyz)/2 − dz² is −0.03, with z along the axis of Vzz. These counts move charge from anions to cations, so they compare only between sites with like neighbours, and to about 0.03 electron. A positive imbalance makes Vzz more positive, but uneven p orbitals, which aren't counted, often outweigh it.", "The gradient at Pt1 and Pt2 is what is left of large parts that cancel.", "At Ba1, Ba2 and Zn, a coarser mesh of k-points may change the gradient by up to a quarter, or by 0.04 × 10²¹ V/m² where it is small.", "We haven't compared a gradient at Pt1 and Pt2 with measurement, so the known error doesn't cover it.", "Where the asymmetry is near 1, Vzz's sign and axis say little."]}, "run_times": {"this_property": ["r²SCAN single point with electric field gradients (16 atoms, 480 k-points): 2.5 min on 4 vCPUs (Intel Xeon).", "r²SCAN single point with electric field gradients on a coarser k-mesh as a check (16 atoms, 216 k-points): 1.9 min on 4 vCPUs (Intel Xeon).", "r²SCAN single point (16 atoms, 216 k-points): 41 s on 16 vCPUs (Intel Xeon).", "Together these used 29 vCPU-minutes."]}}